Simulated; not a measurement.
{"material": "amorphous SiO₂/largely crystalline HfO₂ with an oxide layer of 75% Al and 25% Zr", "family": "dipole layers between amorphous silica and largely crystalline hafnia", "design": {"dopant": "Al", "codopant": "Zr", "share": 25}, "added_cations_1e14_per_cm2": {"Al": 5.44, "Zr": 1.81}, "method": "Learned potentials made this structure. NEP89 quenched the two films, and PET-MAD relaxed them, and then, with every mass set to 25 u, melted the middle of the stack at 5000 K, held it at 3200 K for 4.5 ps, cooled it to 1400 K in 9 ps and then to 100 K, and relaxed it. r²SCAN at 500 eV (PAW, Γ point, dipole correction) then relaxed it for up to 12 steps, towards 0.12 eV/Å. Atoms tagged 0 stayed where the potentials put them, and those tagged 2 moved as one body. The undoped stacks' and crystalline oxides' values were calculated beforehand in the DFT code, with the same PAW files. A threshold shift is the vacuum step of a blank, which is the same stack with a layer of HfO₂, less this stack's.", "check_against_measurements": "This method missed its check: for six elements, differences between mean shifts were 0.32 V off, where 0.25 was allowed and predicting no change gives 0.44. That supports a large change's direction, and not its size. The other quantities are unchecked. Measured with Al alone, in other stacks: +40 mV for each 10¹⁴/cm² (Suarez-Segovia et al., IEEE Electron Device Letters), and +0.12 V for 0.56 nm of its oxide (Zheng et al., IEEE Transactions on Electron Devices, 2022). No measured shift was compared for Zr.", "limits": "There is no silicon channel, gate metal or fixed charge, and the layer was put at the interface by hand. The potentials have no explicit long-range electrostatics. PET-MAD's energies favour large dipoles more than r²SCAN's do, so it probably exaggerates differences between layers. The slab's free faces can set its gap. The melt's height is fixed by an assumed volume for each oxide, which the added thickness mostly repeats.", "note": "This is one small glass. Its step scatters from glass to glass by 0.6 to 1.2 V, depending on the layer, so only the mean of many is a prediction. A state's shares are as the DFT code divides it among the atoms, and another division would give other shares.", "zero_of_the_shifts": "The blank only adds HfO₂ to HfO₂, which should shift nothing, yet its vacuum step lies 0.26 ± 0.05 V from that of the stack with no layer, for an unknown cause. So the zero of these shifts is unsure by about that much, and those from the blank were mostly more negative than the measured ones.", "threshold_shift_of_all_cells_V": {"mean": 0.137, "standard_error": 0.077, "cells": 126, "mean_from_the_stack_with_no_layer": 0.397}, "r2SCAN": {"vacuum_step_hafnia_less_silica_eV": -2.724, "slab_gap_eV": 3.647, "highest_filled_state_shares": {"Si": 0.03, "O": 0.96, "Hf": 0.0, "Al": 0.0, "Zr": 0.0}, "lowest_empty_state_shares": {"Si": 0.0, "O": 0.4, "Hf": 0.6, "Al": 0.0, "Zr": 0.0}, "threshold_shift_V": 1.097, "largest_force_left_eV_per_angstrom": 0.092, "dopants": {"Al": {"effective_coordination_number": 4.17, "oxygen_bond_angstrom": 1.796, "share_of_its_oxygens_on_Si": 0.35, "share_of_its_oxygens_on_Hf": 0.7}, "Zr": {"effective_coordination_number": 5.0, "oxygen_bond_angstrom": 2.047, "share_of_its_oxygens_on_Si": 1.0, "share_of_its_oxygens_on_Hf": 0.09}}, "Si_O_Si_bridges": 39, "oxygens_on_one_Si": 18, "O_O_bonds": 0}, "structure_from_the_learned_potentials": {"cell_angstrom": [10.5, 10.5, 29.0], "elements": "Si Si O O Si O O Si O Si Si Si O O O O Si Si O O O O Si O O O O O Si O Si O O O O O Si O Si O Si O O O O O O O O O Si O Si Si Si Si O Si O O O O O Si Si O O O O O O Si O O O O O O Hf O O O O O Hf O O Hf O Hf O O Hf O O O Hf Hf O Hf Hf O O Hf O O O O Hf Hf O Hf Hf Hf O O O O Hf O O O O O O O Hf O Hf Hf O O Hf O O O O Hf Hf Hf O Hf O O O O O Al Al O Al Al Zr Al O O O O O Zr O O O O Al", "tags": "100111101110010111010010101001011010100111000111111010001110000100111010112212212112222221111121121222211212222121211112221111112122212121211122111111111111111111111", "positions_angstrom": [[6.936, 4.831, 14.197], [10.06, 7.42, 6.512], [2.42, 7.739, 7.651], [3.74, 7.654, 9.772], [2.674, 0.852, 14.869], [0.602, 3.548, 9.597], [5.975, 6.152, 9.795], [6.4, 3.985, 7.059], [5.657, 9.79, 10.774], [2.562, 1.904, 11.936], [8.722, 1.288, 12.021], [7.18, 6.887, 6.206], [9.618, 8.591, 7.564], [3.796, 9.085, 12.508], [2.889, 2.609, 8.575], [0.753, 9.391, 10.285], [0.298, 3.534, 11.184], [7.048, 4.895, 9.756], [6.654, 5.325, 6.116], [10.358, 4.93, 11.84], [2.307, 5.9, 5.855], [6.117, 7.909, 5.475], [4.45, 6.289, 10.37], [0.992, 3.598, 7.049], [3.996, 4.717, 10.132], [8.722, 7.001, 5.646], [9.302, 7.31, 12.133], [6.251, 1.048, 8.623], [8.091, 9.01, 7.929], [5.704, 3.824, 13.676], [3.432, 8.661, 8.501], [2.124, 0.965, 10.724], [4.074, 1.516, 15.294], [0.709, 1.144, 8.496], [6.531, 3.691, 10.69], [4.889, 4.062, 7.628], [8.982, 5.764, 11.881], [2.571, 5.163, 8.329], [4.986, 8.916, 6.1], [1.759, 7.542, 12.642], [1.515, 0.08, 9.511], [2.312, 1.131, 13.345], [0.806, 8.001, 5.608], [0.138, 6.085, 7.273], [6.625, 2.439, 6.478], [5.523, 0.636, 12.961], [7.431, 1.156, 10.953], [8.034, 5.073, 13.052], [9.68, 2.389, 11.378], [8.366, 5.546, 10.407], [3.335, 7.554, 12.864], [2.778, 10.134, 8.494], [1.194, 8.957, 15.5], [1.266, 2.675, 8.384], [3.678, 4.028, 8.695], [6.469, 0.862, 6.998], [4.231, 6.505, 11.97], [5.323, 9.653, 12.41], [7.855, 2.006, 13.225], [7.447, 4.266, 8.258], [7.717, 10.283, 6.942], [4.834, 8.659, 7.707], [3.55, 8.438, 5.414], [6.75, 0.106, 9.9], [1.484, 5.181, 7.103], [7.299, 7.582, 7.692], [1.614, 3.194, 12.034], [7.868, 9.542, 9.424], [1.579, 1.514, 15.928], [5.354, 0.035, 6.073], [6.137, 8.588, 13.318], [2.321, 7.546, 6.036], [1.419, 4.575, 16.135], [5.412, 2.835, 17.752], [3.697, 4.465, 23.535], [6.142, 7.959, 23.583], [7.799, 2.678, 18.179], [6.462, 6.207, 21.771], [7.579, 0.959, 22.051], [2.649, 4.543, 19.901], [3.741, 6.204, 21.574], [2.841, 9.749, 18.099], [0.313, 6.22, 18.105], [8.996, 9.707, 21.574], [7.579, 4.458, 22.057], [8.95, 7.959, 23.532], [3.696, 0.96, 23.526], [2.33, 7.956, 22.052], [6.137, 0.954, 23.576], [1.376, 4.479, 18.253], [7.849, 0.887, 19.873], [8.006, 6.139, 17.954], [9.047, 9.663, 19.402], [5.496, 6.101, 17.879], [8.944, 0.961, 23.527], [8.102, 9.348, 17.636], [1.489, 7.912, 18.162], [10.244, 6.207, 23.16], [10.399, 8.191, 19.464], [2.33, 4.458, 22.057], [4.995, 9.705, 23.154], [6.461, 2.709, 21.768], [1.216, 9.708, 21.773], [5.085, 3.116, 15.683], [7.228, 3.778, 15.501], [6.141, 4.454, 23.586], [1.697, 7.47, 16.039], [8.989, 2.712, 21.574], [4.993, 6.206, 23.162], [2.327, 0.959, 22.055], [3.74, 2.715, 21.576], [9.34, 6.221, 19.489], [7.582, 7.957, 22.056], [3.961, 2.828, 19.502], [1.211, 6.206, 21.765], [2.632, 0.994, 19.897], [2.837, 6.149, 17.792], [7.842, 7.932, 19.877], [9.347, 2.616, 19.42], [8.948, 4.465, 23.532], [3.743, 9.705, 21.57], [1.21, 2.708, 21.765], [2.607, 7.774, 19.887], [5.153, 8.09, 19.392], [5.195, 1.259, 19.865], [10.381, 4.366, 19.698], [1.557, 0.894, 18.027], [3.825, 7.125, 14.446], [10.243, 9.706, 23.162], [4.069, 6.255, 19.439], [0.892, 7.955, 23.582], [0.886, 0.959, 23.584], [4.992, 2.707, 23.161], [5.207, 4.472, 19.743], [0.891, 4.455, 23.582], [7.899, 4.528, 19.952], [3.7, 7.958, 23.525], [4.243, 9.948, 19.486], [10.241, 2.708, 23.159], [6.689, 7.737, 18.063], [0.643, 9.529, 16.998], [6.704, 4.496, 18.345], [6.466, 9.706, 21.763], [8.99, 6.209, 21.574], [2.639, 2.703, 18.024], [6.482, 6.17, 14.876], [10.384, 0.757, 19.216], [6.823, 10.07, 16.526], [5.602, 7.622, 14.656], [4.042, 2.417, 11.688], [0.584, 3.018, 15.924], [2.754, 5.926, 15.883], [0.131, 8.747, 12.218], [8.136, 2.234, 14.967], [0.18, 9.04, 14.3], [3.989, 4.638, 15.771], [9.415, 10.405, 12.301], [0.151, 2.8, 17.717], [9.747, 2.696, 15.001], [5.928, 2.454, 12.124], [5.811, 10.404, 17.976], [7.143, 1.079, 15.814], [2.582, 9.776, 15.186], [6.102, 8.49, 16.165], [6.517, 1.423, 18.645]]}, "structure_after_r2SCAN": {"cell_angstrom": [10.5, 10.5, 29.0], "elements": "Si Si O O Si O O Si O Si Si Si O O O O Si Si O O O O Si O O O O O Si O Si O O O O O Si O Si O Si O O O O O O O O O Si O Si Si Si Si O Si O O O O O Si Si O O O O O O Si O O O O O O Hf O O O O O Hf O O Hf O Hf O O Hf O O O Hf Hf O Hf Hf O O Hf O O O O Hf Hf O Hf Hf Hf O O O O Hf O O O O O O O Hf O Hf Hf O O Hf O O O O Hf Hf Hf O Hf O O O O O Al Al O Al Al Zr Al O O O O O Zr O O O O Al", "tags": "100111101110010111010010101001011010100111000111111010001110000100111010112212212112222221111121121222211212222121211112221111112122212121211122111111111111111111111", "positions_angstrom": [[7.165, 5.04, 14.055], [10.06, 7.42, 6.512], [2.42, 7.739, 7.651], [3.758, 7.673, 9.779], [3.027, 1.134, 14.737], [0.596, 3.594, 9.536], [6.036, 6.208, 9.762], [6.4, 3.985, 7.059], [5.725, 9.932, 10.732], [2.772, 2.034, 11.75], [8.879, 1.381, 11.986], [7.18, 6.887, 6.206], [9.618, 8.591, 7.564], [3.945, 9.206, 12.457], [2.889, 2.609, 8.575], [0.823, 9.407, 10.273], [0.461, 3.639, 11.132], [7.152, 5.0, 9.715], [6.654, 5.325, 6.116], [10.533, 5.065, 11.711], [2.307, 5.9, 5.855], [6.117, 7.909, 5.475], [4.514, 6.321, 10.34], [0.992, 3.598, 7.049], [4.052, 4.755, 10.108], [8.722, 7.001, 5.646], [9.474, 7.436, 12.063], [6.251, 1.048, 8.623], [8.091, 9.01, 7.929], [5.933, 3.995, 13.594], [3.432, 8.661, 8.501], [2.143, 1.002, 10.711], [4.431, 1.761, 15.199], [0.709, 1.144, 8.496], [6.728, 3.837, 10.739], [4.889, 4.062, 7.628], [9.163, 5.904, 11.729], [2.571, 5.163, 8.329], [4.986, 8.916, 6.1], [1.933, 7.64, 12.692], [1.55, 0.112, 9.493], [2.629, 1.408, 13.236], [0.806, 8.001, 5.608], [0.138, 6.085, 7.273], [6.625, 2.439, 6.478], [5.665, 0.758, 12.96], [7.588, 1.25, 10.906], [8.242, 5.206, 12.902], [9.905, 2.468, 11.443], [8.495, 5.707, 10.274], [3.518, 7.676, 12.814], [2.778, 10.134, 8.494], [1.517, 9.268, 15.393], [1.266, 2.675, 8.384], [3.678, 4.028, 8.695], [6.469, 0.862, 6.998], [4.362, 6.57, 11.95], [5.46, 9.796, 12.351], [8.043, 2.143, 13.182], [7.447, 4.266, 8.258], [7.717, 10.283, 6.942], [4.834, 8.659, 7.707], [3.55, 8.438, 5.414], [6.855, 0.184, 9.878], [1.484, 5.181, 7.103], [7.299, 7.582, 7.692], [1.885, 3.374, 11.833], [7.931, 9.574, 9.423], [1.946, 1.846, 15.772], [5.354, 0.035, 6.073], [6.35, 8.728, 13.16], [2.321, 7.546, 6.036], [1.805, 4.921, 15.941], [5.904, 3.128, 17.61], [4.269, 4.824, 23.324], [6.714, 8.319, 23.372], [8.304, 3.022, 17.977], [7.034, 6.567, 21.56], [8.151, 1.319, 21.839], [3.191, 4.895, 19.69], [4.313, 6.564, 21.363], [3.33, 10.101, 17.901], [0.828, 6.561, 17.954], [9.568, 10.066, 21.363], [8.151, 4.818, 21.846], [9.522, 8.319, 23.32], [4.268, 1.32, 23.315], [2.902, 8.316, 21.841], [6.709, 1.314, 23.364], [1.878, 4.816, 18.066], [8.372, 1.212, 19.646], [8.516, 6.469, 17.752], [9.585, 10.01, 19.155], [5.998, 6.432, 17.677], [9.515, 1.321, 23.316], [8.584, 9.654, 17.417], [1.989, 8.264, 18.01], [10.816, 6.567, 22.948], [10.918, 8.53, 19.316], [2.902, 4.818, 21.846], [5.567, 10.065, 22.943], [7.033, 3.069, 21.557], [1.788, 10.068, 21.561], [5.396, 3.386, 15.599], [7.537, 4.056, 15.382], [6.713, 4.814, 23.375], [2.034, 7.793, 15.914], [9.561, 3.072, 21.363], [5.565, 6.565, 22.951], [2.899, 1.319, 21.844], [4.312, 3.075, 21.365], [9.855, 6.563, 19.284], [8.154, 8.316, 21.845], [4.496, 3.154, 19.293], [1.783, 6.566, 21.554], [3.174, 1.354, 19.696], [3.32, 6.52, 17.593], [8.376, 8.287, 19.672], [9.848, 2.981, 19.217], [9.52, 4.824, 23.321], [4.315, 10.064, 21.359], [1.782, 3.067, 21.554], [3.165, 8.146, 19.695], [5.682, 8.416, 19.211], [5.735, 1.585, 19.675], [10.919, 4.705, 19.526], [2.048, 1.241, 17.855], [4.106, 7.326, 14.397], [10.814, 10.066, 22.95], [4.589, 6.59, 19.218], [1.464, 8.315, 23.371], [1.458, 1.319, 23.373], [5.564, 3.067, 22.95], [5.742, 4.814, 19.538], [1.462, 4.815, 23.371], [8.437, 4.871, 19.734], [4.271, 8.318, 23.314], [4.764, 10.275, 19.269], [10.813, 3.068, 22.948], [7.2, 8.053, 17.884], [1.052, 9.875, 16.915], [7.215, 4.826, 18.124], [7.038, 10.066, 21.552], [9.561, 6.569, 21.363], [3.141, 3.044, 17.823], [6.746, 6.386, 14.729], [10.905, 1.126, 19.057], [7.263, 10.337, 16.336], [5.901, 7.85, 14.561], [4.273, 2.408, 11.374], [0.961, 3.364, 15.74], [3.137, 6.255, 15.699], [0.3, 8.864, 12.2], [8.49, 2.545, 14.853], [0.446, 9.347, 14.248], [4.35, 4.921, 15.714], [9.527, 10.479, 12.269], [0.62, 3.166, 17.537], [10.094, 3.037, 14.849], [6.088, 2.556, 12.078], [6.285, 10.688, 17.8], [7.585, 1.4, 15.79], [2.909, 10.065, 15.056], [6.529, 8.765, 15.992], [7.032, 1.734, 18.407]]}, "run_times": ["melt and quench of 2 cells with the learned potential PET-MAD, 64 runs (165 atoms): 2,112 to 6,407 s each on 4 vCPUs (AMD EPYC, Intel Xeon).", "r²SCAN relaxation, 128 runs (165 atoms): 99 to 1,020 s each on 16 vCPUs (AMD EPYC, Intel Xeon).", "HSE06 single point, 3 runs (165 atoms): 383 to 416 s each on 16 vCPUs (AMD EPYC)."]}